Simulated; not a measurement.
{"series": "Capture at the levels of Al_Si–Mg_Si in 4H-SiC", "what_changes": "the charge", "about": "These values are gathered from the members' own records, and the series may have further members that aren't given here. A pair of members is compared in the methods that have both. The methods disagree on it if two put it in opposite orders, each by more than any stated margin, and it's otherwise too close to tell if one is within that margin. Signs are counted likewise. A percentage is null where the mean size is within the margin. Agreement between methods doesn't show that they're right.", "quantities": [{"quantity": "the level above the valence band, in eV", "methods_and_checks": ["DFT, in supercells of 120 to 224 sites, with the screened hybrid HSE06, r²SCAN with 1/ε∞ of exact exchange (DD-r²SCAN), the middle-range hybrid HISS and plain r²SCAN. Each has its own band edges and its own curves, along the line between the two charges' minima. A small v is a vacancy. HSE06's levels passed their lab check, missing 55 measured ones, mostly in Si, Ge and GaN, by 0.13 eV on average (10% of the gap), while HISS's and r²SCAN's failed it. HSE06's differences within a host missed by 0.14 eV, nearly their own mean size, its only three in oxides were about 0.4 eV too shallow, and no gate oxide or silicon nitride was checked."], "members": [{"member": "(0/-1)", "note": "It lies on the hexagonal site of Si and the quasi-cubic site of Si. Its own record has further notes.", "DD-r²SCAN": 0.77, "HISS": 0.83, "r²SCAN": 0.37}, {"member": "(-1/-2)", "note": "It lies on the hexagonal site of Si and the quasi-cubic site of Si. Its own record has further notes.", "HSE06": 1.02, "DD-r²SCAN": 1.17, "HISS": 1.27, "r²SCAN": 0.76}, {"member": "(-2/-3)", "note": "It lies on the hexagonal site of Si and the quasi-cubic site of Si. Its own record has further notes.", "HSE06": 1.86, "DD-r²SCAN": 2.03, "r²SCAN": 1.55}]}, {"quantity": "the mean of the two charges' relaxation energies, in eV", "methods_and_checks": ["DFT, in supercells of 120 to 224 sites, with the screened hybrid HSE06, r²SCAN with 1/ε∞ of exact exchange (DD-r²SCAN), the middle-range hybrid HISS and plain r²SCAN. Each has its own band edges and its own curves, along the line between the two charges' minima. A small v is a vacancy. These missed their lab check: 20 in HSE06, mostly in GaN, were too large by 0.17 eV on average (53% of their mean), as an offset and not a factor, though changes within a host were good to 28%."], "members": [{"member": "(0/-1)", "note": "It lies on the hexagonal site of Si and the quasi-cubic site of Si. Its own record has further notes.", "HSE06": 0.32, "DD-r²SCAN": 0.33, "r²SCAN": 0.22}, {"member": "(-1/-2)", "note": "It lies on the hexagonal site of Si and the quasi-cubic site of Si. Its own record has further notes.", "HSE06": 0.33, "DD-r²SCAN": 0.36, "HISS": 0.45, "r²SCAN": 0.23}, {"member": "(-2/-3)", "note": "It lies on the hexagonal site of Si and the quasi-cubic site of Si. Its own record has further notes.", "DD-r²SCAN": 0.42, "HISS": 0.49, "r²SCAN": 0.33}]}, {"quantity": "the classical barrier to capturing an electron, in eV, where the level is in the gap and the curves give one under 2.5", "methods_and_checks": ["DFT, in supercells of 120 to 224 sites, with the screened hybrid HSE06, r²SCAN with 1/ε∞ of exact exchange (DD-r²SCAN), the middle-range hybrid HISS and plain r²SCAN. Each has its own band edges and its own curves, along the line between the two charges' minima. A small v is a vacancy. These missed their lab check: half of 16 in HSE06 were 0.12 to 2.3 eV where the measured activation energy is under 0.09, so a high one doesn't show that the real capture is slow."], "members": [{"member": "(0/-1)", "note": "It lies on the hexagonal site of Si and the quasi-cubic site of Si. Its own record has further notes. HSE06's is over 2.5."}, {"member": "(-1/-2)", "note": "It lies on the hexagonal site of Si and the quasi-cubic site of Si. Its own record has further notes. HSE06's, DD-r²SCAN's, HISS's and r²SCAN's rest on an extended curve."}, {"member": "(-2/-3)", "note": "It lies on the hexagonal site of Si and the quasi-cubic site of Si. Its own record has further notes."}]}, {"quantity": "the classical barrier to capturing a hole, in eV, where the level is in the gap and the curves give one under 2.5", "methods_and_checks": ["DFT, in supercells of 120 to 224 sites, with the screened hybrid HSE06, r²SCAN with 1/ε∞ of exact exchange (DD-r²SCAN), the middle-range hybrid HISS and plain r²SCAN. Each has its own band edges and its own curves, along the line between the two charges' minima. A small v is a vacancy. These missed their lab check: half of 16 in HSE06 were 0.12 to 2.3 eV where the measured activation energy is under 0.09, so a high one doesn't show that the real capture is slow."], "members": [{"member": "(0/-1)", "note": "It lies on the hexagonal site of Si and the quasi-cubic site of Si. Its own record has further notes. HSE06's, DD-r²SCAN's and r²SCAN's rest on an extended curve.", "r²SCAN": 0.04}, {"member": "(-1/-2)", "note": "It lies on the hexagonal site of Si and the quasi-cubic site of Si. Its own record has further notes. HSE06's is 0.4 to 0.8, by where the extension begins. DD-r²SCAN's, HISS's and r²SCAN's rest on an extended curve. In HSE06 the range of the hole's barrier includes an extension from a point at which two orbitals seem to mix, which tends to be too high."}, {"member": "(-2/-3)", "note": "It lies on the hexagonal site of Si and the quasi-cubic site of Si. Its own record has further notes. HSE06's is not found, as too few points count. HISS's rests on an extended curve."}]}]}